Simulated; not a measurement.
{"formula": "ZnSeO4·H2O", "space_group": "C2/c", "property": "band gap under pressure", "method": {"name": "r²SCAN, from cells of slightly less and more volume with the shape and atoms relaxed, at 0 K", "program": "dft", "known_error": "In our tests of r²SCAN on nine mostly stiff crystals without moments, the gap's dE/d ln V was on average 1.0 eV from the measured one and its dE/dP 7 meV per GPa, though a soft crystal's error per GPa can be many times that."}, "notes": ["The remaining notes are on the crystal's structure and ground state.", "The gap in r²SCAN is typically 20 to 30% too narrow, by our tests."], "structure": {"cell": {"a": 6.997, "b": 8.063, "c": 7.62, "beta": 116.27}, "sites": [["Zn", "4c", 0.25, 0.25, 0], ["H", "8f", 0.081, 0.0485, 0.7025], ["Se", "4e", 0, 0.4149, 0.25], ["O", "4e", 0, 0.8788, 0.25], ["O", "8f", 0.0124, 0.3002, 0.078], ["O", "8f", 0.2158, 0.467, 0.8456]], "relaxed_in": "r²SCAN", "starting_structure": "a calculated one from the Materials Project"}, "values": {"gap_slope_with_pressure_meV_per_GPa": 42.1, "gap_slope_with_log_volume_eV": -2.09, "least_direct_gap_slope_with_log_volume_eV": -2.15, "hydrostatic_bulk_modulus_GPa": 49.7}, "ground_state": {"method": "r²SCAN", "program": "dft", "energy_above_hull_meV_per_atom": 0, "band_gap_eV": 3.68, "magnetic_order": "none"}, "notes_on_the_results": {"notes": ["With 2% less and more volume (steps of 0.02 in ln V), and the shape and atoms relaxed, the pressure changes by +1.04 and −0.95 GPa, which is a bulk modulus of 49.7 GPa. Each 1% of volume changes a by 0.22%, b by 0.31% and c by 0.26%, and the angles too.", "The r²SCAN gap changes by +40 meV when squeezed and by −43 meV when stretched, so dE/d ln V is −2.09 eV and dE/dP is 42.1 meV per GPa.", "The least direct gap changes by +43 meV when squeezed and by −43 meV when stretched, so its dE/d ln V is −2.15 eV and its dE/dP is 43.2 meV per GPa."]}, "run_times": {"this_property": ["r²SCAN relaxation in a fixed cell, 7 runs (18 atoms, 243 k-points): from 13 s (2 steps) to 25 s (6 steps) on 16 vCPUs (AMD EPYC), summing to 2.3 min.", "r²SCAN single point with band energies, 2 runs (18 atoms, 48 k-points): 7 s (bands at 55 k-points) and 7 s (bands at 52 k-points) on 16 vCPUs (AMD EPYC).", "r²SCAN single point with band energies (18 atoms, 48 k-points, bands at 48 k-points): 15 s on 4 vCPUs (AMD EPYC).", "Together these used 41 vCPU-minutes."]}}